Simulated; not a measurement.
{"material": "amorphous SiO₂/largely crystalline HfO₂ with an oxide layer of Pr, at 10.9×10¹⁴ cations/cm²", "family": "thinner and thicker dipole layers between amorphous silica and largely crystalline hafnia", "design": {"dopant": "Pr", "codopant": null, "share": 50, "cations": 12}, "added_cations_1e14_per_cm2": {"Pr": 10.88}, "method": "Learned potentials made this structure. NEP89 quenched the two films, and PET-MAD relaxed them, and then, with every mass set to 25 u, melted the middle of the stack at 5000 K, held it at 3200 K for 4.5 ps, cooled it to 1400 K in 9 ps and then to 100 K, and relaxed it. r²SCAN in our DFT code at 500 eV (PAW, Γ point, dipole correction) then relaxed it for up to 12 steps, towards 0.12 eV/Å. Atoms tagged 0 stayed where the potentials put them, and those tagged 2 moved as one body. The undoped stacks' and crystalline oxides' values were calculated beforehand in our DFT code, with the same PAW files. A threshold shift is the vacuum step of a blank, which is the same stack with a layer of HfO₂, less this stack's. The learned potential is poor for open 4f shells, so it melted La in place of Pr, and only the DFT relaxation tells the two apart. There Pr is trivalent, with its 4f electrons held in the core, so their levels are left out of the gap. The blank's layer has as many cations as this one. What HSE06 adds to the blank is taken from a blank with eight. No cell was tested for whether bonds still join the silica to the hafnia.", "check_against_measurements": "At this dose the method failed its check. With La, Al and Y, mean shifts from the blank were 0.37 V off, where predicting no shift gives 0.29, though the three came out in the measured order. From the stack with no layer, which wasn't the check's zero, they were 0.20 V off. The measured values were interpolated or scaled from other doses, and the other elements and quantities are unchecked at this one. No measured shift was compared for Pr.", "limits": "There is no silicon channel, gate metal or fixed charge, and the layer was put at the interface by hand. The potentials have no explicit long-range electrostatics. PET-MAD's energies favour large dipoles more than r²SCAN's do, so it probably exaggerates differences between layers. The slab's free faces can set its gap. The melt's height is fixed by an assumed volume for each oxide, which the added thickness mostly repeats.", "note": "This is one small glass. Its step scatters from glass to glass by 0.6 to 1.2 V, depending on the layer, so only the mean of many is a prediction. A state's shares are as our DFT code divides it among the atoms, and another division would give other shares.", "caution": "Some of these results are doubtful; see the notes after them.", "zero_of_the_shifts": "The blank only adds HfO₂ to HfO₂, which should shift nothing, yet its vacuum step lies 0.41 ± 0.05 V from that of the stack with no layer, for an unknown cause. So the zero of these shifts is unsure by about that much, and those from the blank were mostly more negative than the measured ones.", "threshold_shift_of_all_cells_V": {"mean": -0.858, "standard_error": 0.08, "cells": 127, "mean_from_the_stack_with_no_layer": -0.445}, "r2SCAN": {"vacuum_step_hafnia_less_silica_eV": 0.035, "slab_gap_eV": 3.774, "highest_filled_state_shares": {"Si": 0.0, "O": 0.96, "Hf": 0.04, "Pr": 0.0}, "lowest_empty_state_shares": {"Si": 0.16, "O": 0.69, "Hf": 0.03, "Pr": 0.13}, "threshold_shift_V": -2.285, "largest_force_left_eV_per_angstrom": 0.095, "dopants": {"Pr": {"effective_coordination_number": 5.24, "oxygen_bond_angstrom": 2.406, "share_of_its_oxygens_on_Si": 0.33, "share_of_its_oxygens_on_Hf": 0.67}}, "Si_O_Si_bridges": 42, "oxygens_on_one_Si": 12, "O_O_bonds": 0}, "structure_from_the_learned_potentials": {"cell_angstrom": [10.5, 10.5, 31.0], "elements": "Si O O O O Si Si O O O Si O Si O O Si Si O Si Si O O O O O O O Si O O Si O O O O O O O Si O Si Si O O Si O Si O O O O Si O O O O Si O O O Si O O Si O O Si O O Si Si Si O Hf Hf O O O O O O O O Hf O Hf O O O O O Hf O Hf O Hf O O O O O Hf Hf O O Hf Hf O O O O O Hf Hf O O O O Hf Hf O O O O Hf Hf O O O O Hf Hf O O Hf Hf O Hf Hf O O O Hf O O Pr Pr O O O O O O Pr O O O Pr O Pr O O Pr Pr O O Pr Pr Pr O Pr Pr O O", "tags": "000001011011011100101010101100101100001101100101011011011110000110100100221222121111112221212121122121112212111222111122122112111222222112212211111111111111111111111111111111", "positions_angstrom": [[2.89, 8.423, 5.797], [7.888, 6.806, 6.145], [8.286, 2.009, 7.123], [9.665, 8.575, 5.649], [4.387, 8.602, 5.221], [10.35, 10.331, 12.792], [6.776, 9.222, 8.678], [4.381, 3.898, 9.868], [8.584, 6.468, 12.78], [8.072, 8.752, 7.814], [7.543, 0.604, 13.843], [9.374, 7.283, 10.423], [1.938, 3.24, 6.864], [6.947, 10.333, 9.769], [5.858, 7.458, 16.772], [9.492, 5.749, 9.846], [1.843, 8.073, 8.338], [3.144, 2.26, 6.384], [7.57, 5.321, 12.1], [1.388, 6.0, 6.339], [5.878, 2.047, 10.535], [4.971, 0.527, 5.632], [0.034, 2.908, 10.48], [1.742, 9.541, 5.439], [6.215, 6.066, 11.514], [8.966, 5.626, 8.333], [7.292, 8.42, 11.725], [9.23, 6.029, 16.723], [0.643, 9.047, 7.797], [0.4, 2.81, 6.56], [10.004, 1.425, 10.208], [2.182, 4.626, 6.101], [2.339, 7.782, 12.416], [9.318, 4.882, 15.509], [7.006, 9.18, 5.386], [5.868, 2.868, 6.076], [1.496, 6.551, 7.87], [10.315, 5.756, 6.041], [3.026, 8.73, 11.292], [6.334, 7.83, 9.425], [8.16, 8.385, 6.22], [7.028, 0.981, 10.877], [7.956, 5.522, 17.572], [10.125, 0.452, 6.169], [8.85, 5.644, 6.71], [0.553, 5.264, 10.004], [0.329, 9.528, 6.259], [2.265, 8.24, 9.885], [4.987, 1.571, 8.135], [8.469, 1.607, 10.641], [3.241, 10.283, 11.471], [9.874, 1.693, 7.141], [0.168, 0.366, 11.246], [1.033, 10.14, 13.818], [2.157, 7.042, 5.361], [7.432, 4.193, 13.178], [6.078, 7.628, 10.983], [2.261, 3.536, 11.163], [4.544, 7.974, 11.293], [5.635, 9.435, 7.551], [4.702, 1.822, 6.543], [6.578, 3.609, 8.437], [3.113, 8.473, 7.414], [8.784, 7.797, 11.859], [6.7, 0.567, 12.392], [1.97, 3.516, 8.449], [1.29, 3.782, 9.918], [10.328, 1.296, 8.626], [8.047, 4.34, 6.246], [5.351, 2.864, 9.185], [7.188, 3.207, 6.968], [5.518, 9.542, 5.938], [3.495, 2.109, 23.951], [10.494, 0.639, 25.344], [7.192, 8.845, 16.363], [6.991, 2.109, 23.955], [5.24, 4.596, 25.721], [5.246, 7.038, 25.772], [5.092, 8.592, 22.101], [5.247, 9.846, 25.717], [8.336, 1.59, 20.013], [5.038, 3.236, 22.163], [10.496, 9.999, 20.204], [3.446, 8.149, 20.839], [6.636, 9.946, 19.644], [0.93, 5.572, 19.582], [10.492, 4.637, 23.764], [10.489, 7.36, 23.959], [0.0, 9.888, 23.76], [5.807, 0.869, 21.71], [1.747, 9.843, 25.715], [6.837, 2.573, 21.01], [3.492, 4.638, 23.765], [3.392, 4.548, 21.456], [10.493, 2.112, 23.958], [4.764, 10.446, 18.832], [6.997, 7.389, 20.635], [3.493, 7.358, 23.961], [8.741, 4.596, 25.719], [3.486, 10.39, 20.549], [6.997, 7.356, 23.952], [3.818, 1.449, 21.794], [7.537, 0.957, 18.279], [1.863, 8.418, 22.123], [1.747, 1.785, 25.767], [3.496, 0.639, 25.342], [3.82, 3.172, 18.197], [8.739, 7.041, 25.779], [2.682, 5.969, 15.368], [8.713, 8.595, 22.145], [8.503, 9.791, 17.589], [3.499, 9.883, 23.76], [6.993, 5.89, 25.348], [8.741, 3.226, 24.246], [2.025, 2.617, 22.154], [4.21, 6.264, 20.897], [3.308, 2.054, 14.223], [6.017, 10.34, 17.148], [6.992, 0.641, 25.346], [8.742, 8.476, 24.243], [3.573, 2.837, 20.217], [1.74, 4.593, 25.72], [8.747, 9.849, 25.712], [6.822, 4.483, 20.382], [2.535, 4.021, 14.688], [1.742, 8.474, 24.243], [3.547, 1.127, 17.77], [4.311, 8.439, 18.973], [0.767, 2.822, 14.801], [5.241, 1.79, 25.774], [5.242, 3.229, 24.246], [5.246, 8.474, 24.245], [1.737, 7.035, 25.773], [6.994, 9.886, 23.763], [10.488, 5.889, 25.349], [6.823, 9.293, 21.482], [1.596, 5.248, 21.412], [1.744, 3.227, 24.244], [3.49, 5.888, 25.351], [5.201, 4.327, 17.371], [8.741, 1.789, 25.773], [6.994, 4.634, 23.764], [0.063, 8.418, 21.295], [2.828, 4.999, 18.85], [4.029, 4.318, 13.279], [3.297, 6.95, 17.288], [9.94, 3.725, 13.335], [0.197, 3.664, 19.465], [9.051, 7.567, 16.183], [0.545, 0.827, 17.246], [1.249, 5.096, 13.365], [2.51, 3.318, 16.652], [9.14, 0.794, 13.346], [6.932, 3.861, 15.811], [8.563, 3.183, 22.083], [9.784, 8.786, 12.602], [7.096, 1.875, 14.656], [10.436, 2.039, 21.12], [7.347, 9.671, 14.552], [0.2, 9.175, 17.949], [5.813, 1.906, 19.042], [1.911, 8.598, 16.313], [3.43, 5.521, 11.635], [3.854, 1.953, 12.115], [1.744, 7.639, 19.54], [8.51, 4.858, 10.823], [2.25, 0.696, 15.731], [10.479, 3.082, 17.176], [1.119, 7.413, 14.357], [9.904, 6.71, 20.454], [8.126, 5.77, 21.79], [6.12, 6.212, 18.917], [8.204, 2.451, 17.155], [0.151, 5.934, 17.56]]}, "structure_after_r2SCAN": {"cell_angstrom": [10.5, 10.5, 31.0], "elements": "Si O O O O Si Si O O O Si O Si O O Si Si O Si Si O O O O O O O Si O O Si O O O O O O O Si O Si Si O O Si O Si O O O O Si O O O O Si O O O Si O O Si O O Si O O Si Si Si O Hf Hf O O O O O O O O Hf O Hf O O O O O Hf O Hf O Hf O O O O O Hf Hf O O Hf Hf O O O O O Hf Hf O O O O Hf Hf O O O O Hf Hf O O O O Hf Hf O O Hf Hf O Hf Hf O O O Hf O O Pr Pr O O O O O O Pr O O O Pr O Pr O O Pr Pr O O Pr Pr Pr O Pr Pr O O", "tags": "000001011011011100101010101100101100001101100101011011011110000110100100221222121111112221212121122121112212111222111122122112111222222112212211111111111111111111111111111111", "positions_angstrom": [[2.89, 8.423, 5.797], [7.888, 6.806, 6.145], [8.286, 2.009, 7.123], [9.665, 8.575, 5.649], [4.387, 8.602, 5.221], [10.372, 10.309, 12.775], [6.776, 9.222, 8.678], [4.357, 3.868, 9.854], [8.577, 6.441, 12.756], [8.072, 8.752, 7.814], [7.567, 0.538, 13.78], [9.392, 7.273, 10.417], [1.938, 3.24, 6.864], [6.97, 10.358, 9.725], [6.015, 7.364, 16.551], [9.502, 5.748, 9.841], [1.843, 8.073, 8.338], [3.144, 2.26, 6.384], [7.584, 5.284, 12.07], [1.388, 6.0, 6.339], [5.928, 2.066, 10.509], [4.971, 0.527, 5.632], [0.049, 2.892, 10.488], [1.742, 9.541, 5.439], [6.24, 6.034, 11.474], [8.966, 5.626, 8.333], [7.302, 8.404, 11.691], [9.465, 5.979, 16.476], [0.643, 9.047, 7.797], [0.4, 2.81, 6.56], [10.023, 1.407, 10.211], [2.182, 4.626, 6.101], [2.376, 7.857, 12.386], [9.486, 4.782, 15.306], [7.006, 9.18, 5.386], [5.868, 2.868, 6.076], [1.496, 6.551, 7.87], [10.315, 5.756, 6.041], [3.069, 8.779, 11.257], [6.338, 7.824, 9.403], [8.16, 8.385, 6.22], [7.056, 0.982, 10.854], [8.145, 5.598, 17.307], [10.125, 0.452, 6.169], [8.85, 5.644, 6.71], [0.56, 5.253, 9.984], [0.329, 9.528, 6.259], [2.28, 8.237, 9.872], [4.987, 1.571, 8.135], [8.495, 1.612, 10.628], [3.315, 10.332, 11.368], [9.874, 1.693, 7.141], [0.197, 0.336, 11.22], [1.062, 10.119, 13.792], [2.157, 7.042, 5.361], [7.504, 4.13, 13.128], [6.091, 7.595, 10.964], [2.259, 3.549, 11.153], [4.556, 7.95, 11.253], [5.635, 9.435, 7.551], [4.702, 1.822, 6.543], [6.578, 3.609, 8.437], [3.113, 8.473, 7.414], [8.789, 7.78, 11.856], [6.713, 0.529, 12.338], [1.97, 3.516, 8.449], [1.293, 3.773, 9.915], [10.328, 1.296, 8.626], [8.047, 4.34, 6.246], [5.353, 2.867, 9.177], [7.188, 3.207, 6.968], [5.518, 9.542, 5.938], [3.833, 2.001, 23.678], [10.832, 0.53, 25.071], [7.401, 8.712, 16.18], [7.328, 2.0, 23.682], [5.578, 4.488, 25.448], [5.584, 6.929, 25.498], [5.411, 8.497, 21.831], [5.584, 9.737, 25.444], [8.664, 1.456, 19.752], [5.373, 3.141, 21.886], [10.837, 9.974, 20.062], [3.785, 8.074, 20.606], [6.933, 9.856, 19.402], [1.249, 5.516, 19.334], [10.83, 4.528, 23.49], [10.827, 7.252, 23.685], [0.338, 9.78, 23.486], [6.103, 0.774, 21.456], [2.085, 9.735, 25.442], [7.161, 2.468, 20.732], [3.83, 4.529, 23.492], [3.718, 4.47, 21.251], [10.831, 2.003, 23.684], [5.066, 10.394, 18.609], [7.313, 7.298, 20.377], [3.831, 7.25, 23.688], [9.079, 4.488, 25.446], [3.781, 10.32, 20.301], [7.335, 7.248, 23.679], [4.138, 1.37, 21.543], [7.843, 0.843, 18.031], [2.201, 8.316, 21.87], [2.085, 1.676, 25.494], [3.834, 0.53, 25.069], [4.017, 3.133, 17.942], [9.077, 6.932, 25.505], [2.783, 5.958, 15.207], [9.039, 8.5, 21.886], [8.772, 9.632, 17.367], [3.837, 9.774, 23.487], [7.331, 5.782, 25.075], [9.079, 3.118, 23.973], [2.356, 2.572, 21.892], [4.545, 6.168, 20.632], [3.467, 2.083, 14.092], [6.299, 10.219, 16.929], [7.33, 0.532, 25.073], [9.08, 8.368, 23.97], [3.875, 2.811, 19.949], [2.078, 4.484, 25.446], [9.085, 9.741, 25.438], [7.146, 4.378, 20.107], [2.641, 4.029, 14.543], [2.08, 8.366, 23.97], [3.861, 1.078, 17.507], [4.656, 8.357, 18.771], [0.915, 2.795, 14.591], [5.579, 1.681, 25.5], [5.58, 3.12, 23.973], [5.584, 8.366, 23.971], [2.075, 6.927, 25.5], [7.331, 9.778, 23.49], [10.826, 5.78, 25.076], [7.154, 9.178, 21.214], [1.954, 5.234, 21.151], [2.082, 3.118, 23.97], [3.828, 5.78, 25.078], [5.435, 4.226, 17.146], [9.079, 1.681, 25.5], [7.332, 4.526, 23.491], [0.393, 8.33, 21.081], [3.114, 5.03, 18.511], [4.116, 4.352, 13.143], [3.554, 7.004, 17.07], [10.061, 3.784, 13.177], [0.532, 3.602, 19.255], [9.44, 7.483, 15.818], [0.76, 0.848, 17.148], [1.35, 5.191, 13.19], [2.63, 3.251, 16.468], [9.16, 0.786, 13.288], [7.144, 3.799, 15.654], [8.896, 3.082, 21.807], [9.811, 8.763, 12.574], [7.038, 1.743, 14.628], [10.751, 1.935, 20.864], [7.472, 9.547, 14.384], [0.483, 9.201, 17.824], [6.146, 1.793, 18.834], [2.156, 8.682, 16.159], [3.291, 5.631, 11.637], [3.934, 2.054, 11.97], [2.021, 7.617, 19.254], [8.538, 4.829, 10.796], [2.416, 0.708, 15.579], [10.663, 3.084, 16.99], [1.174, 7.486, 14.355], [10.227, 6.626, 20.236], [8.443, 5.656, 21.521], [6.314, 6.111, 18.734], [8.448, 2.388, 16.941], [0.356, 5.792, 17.332]]}, "notes_on_the_results": {"known_limit": "Where our DFT code holds a lanthanide's 4f shell in the core, it uses pslibrary's PAW files with an added f projector. That projector was set by agreement with VASP, so a repeat in VASP isn't wholly independent. "}, "run_times": ["melt and quench of 2 cells with the learned potential PET-MAD, 64 runs (174 atoms): 2,315 to 6,805 s each on 4 vCPUs (AMD EPYC, Intel Xeon).", "r²SCAN relaxation in our DFT code, 128 runs (174 atoms): 188 to 1,014 s each on 16 vCPUs (AMD EPYC, Intel Xeon).", "HSE06 single point in our DFT code, 4 runs (174 atoms): 614 to 946 s each on 16 vCPUs (AMD EPYC, Intel Xeon)."]}